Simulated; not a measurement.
{"formula": "GaAl2P3", "space_group": "Cc", "property": "point defect", "of": {"defect": "Si on Ga's site"}, "method": {"name": "r²SCAN supercell at one k-point, searched from several starting structures in PBEsol, corrected for its size, and set against HSE06's band edges", "program": "VASP 6.6.1, with our DFT code for the band edges and the permittivity, and pydefect 0.10.1 for the correction", "known_error": "Twenty donors' levels were 0.15 eV from measured ones on average, but the seven deeper than 0.1 eV were 0.4 off and the worst 1.4; formation energies were 0.5 eV off for Schottky and Frenkel pairs, nearly all in halides, and a like calculation of neutral oxygen vacancies was 0.8 eV off."}, "notes": ["Charges from +1 to −1 were calculated, in a supercell of 48 atoms whose images lie 10.2 Å apart. There, at one mean-value k-point, away from Γ, VASP relaxed twelve defect structures with PBEsol, and then, with r²SCAN, the best at each charge that the defect held. A relaxation stops, often at its first step in the second functional, once it is predicted to gain under 4 meV more in the first or 8 meV in the second, and that gain is counted. One that runs out of steps may have up to 50 meV left. The size correction (after Kumagai and Oba) uses a static permittivity of 10.1.", "Only the nearest neighbours are listed, so longer bonds may be left out.", "The remaining notes are on the crystal's structure and ground state.", "The gap in r²SCAN is typically 20 to 30% too narrow, by our tests."], "structure": {"cell": {"a": 6.702, "b": 11.606, "c": 6.701, "beta": 109.48}, "sites": [["Ga", "4a", 0, 0.083, 0], ["Al", "4a", 0.0002, 0.2499, 0.5001], ["Al", "4a", 0.4996, 0.0834, 0.5], ["P", "4a", 0.3749, 0.4168, 0.1252], ["P", "4a", 0.3752, 0.2503, 0.6251], ["P", "4a", 0.3749, 0.0834, 0.125]], "relaxed_in": "r²SCAN", "starting_structure": "a calculated one from the Alexandria database"}, "values": {"host_band_gap_eV": 2.29, "stable_charges": [1, 0], "transition_levels": [{"charges": "+1/0", "above_valence_band_eV": 2.24, "below_conduction_band_eV": 0.05, "kind": "shallow donor"}], "formation_energy_with_fermi_level_at_valence_band_top_eV": {"+1": -1.16, "0": 1.08, "-1": 3.7}, "formation_energy_with_fermi_level_in_mid_gap_eV": -0.02, "growth_for_these_energies": {"favours_the_defect": "most", "chemical_potentials_from_elements_at_0_K_eV": {"Si": 0.0, "Ga": -0.69}, "in_equilibrium_with": ["solid GaP from the Materials Project", "solid SiP from the Materials Project"]}}, "ground_state": {"method": "r²SCAN", "program": "our DFT code", "energy_above_hull_meV_per_atom": 3, "magnetic_order": "none"}, "notes_on_the_results": {"notes": ["Aligned by the mean electrostatic potential, HSE06's valence-band top lies 0.30 eV below r²SCAN's, and its conduction-band bottom 0.07 eV above r²SCAN's, whose gap is 1.93 eV with the supercell's settings. Unless it is said below, a deep level stays put while those edges move, so its depth changes by that edge's shift.", "The level (+1/0) is shallow: no deeper state of its electron was found by a search that began in PBEsol, and a hydrogen-like model with a calculated band mass of 0.35 free-electron masses binds it by roughly 0.047 eV. No negative state was found to be stable in the gap (though the crossing (+1/−1) lies only 0.14 eV inside the conduction band).", "At a charge of +1, it has 4 P at 2.28 Å, where Ga had 4 P at 2.37 Å.", "At a charge of −1 it or the atoms near it can rearrange, but the best such structure that was found misses being stable by 0.33 eV where it comes nearest: it has 3 P at 2.28 Å, where Ga had 4 P at 2.37 Å (of which 1 P is now 3.48 Å away), and lies 1.2 Å off the site.", "These energies put the crystal 3 meV per atom above its competing phases of other formulas, which is within the functional's error, so it is taken as level with them, which narrows the chemical potentials' range or fixes them.", "With the Fermi level less than 1.16 eV above the valence-band top its energy is below zero, so it would form until it had pushed the Fermi level back."]}, "run_times": {"this_property": ["Our DFT code, r²SCAN single point (12 atoms, 36 k-points): 8 s on 4 vCPUs (AMD EPYC).", "Our DFT code, HSE06 single point with band energies (12 atoms, 36 k-points, bands at 2 k-points): 63 s on 16 vCPUs (AMD EPYC).", "Our DFT code, r²SCAN single point with band energies (12 atoms, 84 k-points, bands at 4 k-points): 11 s on 4 vCPUs (AMD EPYC).", "Our DFT code, r²SCAN DFPT Γ-point phonons, permittivity and Born charges with their ground state (12 atoms, 4×4×4 k-mesh, 6×6×6 k-mesh for the density and further k-points of its own for the field's response): 83 s on 16 vCPUs (AMD EPYC).", "pydefect, finite-size charge corrections, 11 runs: 1 to 2 s each on 4 vCPUs, summing to 20 s.", "Its runs, timed or not, include those on the perfect crystal, and any on an element, but not those behind its hull of competing phases."]}}